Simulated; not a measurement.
{"formula": "MoCr2Si6", "space_group": "C222", "property": "infrared spectrum", "method": {"name": "r²SCAN, from the harmonic vibrations at Γ and the Born charges", "program": "dft", "known_error": "In our tests of r²SCAN on 200 measured infrared and Raman lines of 41 crystals, half of the frequencies were within 1.6% and nine in ten within 7%, soft ones worst, but no intensity was compared with a measurement."}, "notes": ["By symmetry, the optical modes are 5A, seen in Raman spectra alone; and 6B1 + 6B2 + 7B3, seen in both Raman and infrared spectra.", "Only a few kinds of bond are examined in naming a mode's motion, so it may also stretch others.", "The lines are at their harmonic, transverse frequencies. Stability away from Γ wasn't calculated. Intensities are areas, averaged over directions and for a mole of the formula as it's written. A relative one has the largest as 100, and is null where symmetry forbids the line. Brackets give the direction of the field that is absorbed. Only the main shares of the kinetic energy are given.", "The remaining notes are on the crystal's structure and ground state.", "r²SCAN puts the magnetic metals Cr, Fe and Co too low in energy beside many of their compounds, so one that has been made can seem unstable, most of all where that element is among its competing phases.", "In an intermetallic compound, boride, carbide or silicide of a transition metal, the gap in r²SCAN can be too wide as well as too narrow."], "caution": "Some of these results are doubtful; see the notes after them.", "structure": {"cell": {"a": 4.468, "b": 7.693, "c": 6.399}, "sites": [["Mo", "2a", 0, 0, 0], ["Cr", "4k", 0.25, 0.25, 0.6649], ["Si", "4g", 0, 0.3335, 0], ["Si", "8l", 0.2442, 0.4154, 0.3392]], "relaxed_in": "r²SCAN", "starting_structure": "a calculated one from the Alexandria database"}, "values": {"infrared_active_lines": 19, "strongest_line_cm-1": 376, "its_intensity_km_per_mol": 3332, "total_intensity_km_per_mol": 17798, "highest_polar_longitudinal_frequency_cm-1": 498, "lines": [{"frequency_cm-1": 197, "symmetry": "B2 (∥ b)", "relative_intensity": 7, "raman_active": true, "kinetic_energy": "Si 76%, Mo 20%"}, {"frequency_cm-1": 214, "symmetry": "B3 (∥ a)", "relative_intensity": 11, "raman_active": true, "kinetic_energy": "Si 74%, Mo 25%"}, {"frequency_cm-1": 239, "symmetry": "B2 (∥ b)", "relative_intensity": 18, "raman_active": true, "kinetic_energy": "Si 77%"}, {"frequency_cm-1": 260, "symmetry": "B2 (∥ b)", "relative_intensity": 39, "raman_active": true, "kinetic_energy": "Si 61%, Cr 37%"}, {"frequency_cm-1": 261, "symmetry": "B3 (∥ a)", "relative_intensity": 28, "raman_active": true, "kinetic_energy": "Si 61%, Cr 33%"}, {"frequency_cm-1": 265, "symmetry": "B3 (∥ a)", "relative_intensity": 17, "raman_active": true, "kinetic_energy": "Si 73%, Cr 21%", "motion": "stretches Cr–Si"}, {"frequency_cm-1": 273, "symmetry": "B1 (∥ c)", "relative_intensity": 49, "raman_active": true, "kinetic_energy": "Si 57%, Mo 43%"}, {"frequency_cm-1": 290, "symmetry": "B3 (∥ a)", "relative_intensity": 12, "raman_active": true, "kinetic_energy": "Cr 84%", "motion": "stretches Cr–Si"}, {"frequency_cm-1": 302, "symmetry": "B2 (∥ b)", "relative_intensity": 14, "raman_active": true, "kinetic_energy": "Cr 81%, Si 19%", "motion": "stretches Cr–Si"}, {"frequency_cm-1": 312, "symmetry": "B1 (∥ c)", "relative_intensity": 39, "raman_active": true, "kinetic_energy": "Cr 51%, Si 38%"}, {"frequency_cm-1": 314, "symmetry": "B3 (∥ a)", "relative_intensity": 6, "raman_active": true, "kinetic_energy": "Si 74%, Cr 16%"}, {"frequency_cm-1": 331, "symmetry": "B2 (∥ b)", "relative_intensity": 2, "raman_active": true, "kinetic_energy": "Si 50%, Mo 36%"}, {"frequency_cm-1": 336, "symmetry": "A", "relative_intensity": null, "raman_active": true, "kinetic_energy": "Cr 71%, Si 29%"}, {"frequency_cm-1": 350, "symmetry": "B1 (∥ c)", "relative_intensity": 0, "raman_active": true, "kinetic_energy": "Si 81%", "motion": "stretches Si–Si and Cr–Si"}, {"frequency_cm-1": 352, "symmetry": "B3 (∥ a)", "relative_intensity": 98, "raman_active": true, "kinetic_energy": "Si 63%, Mo 21%, Cr 15%", "motion": "stretches Cr–Si"}, {"frequency_cm-1": 369, "symmetry": "A", "relative_intensity": null, "raman_active": true, "kinetic_energy": "Si 76%, Cr 24%", "motion": "stretches Si–Si and Cr–Si"}, {"frequency_cm-1": 376, "symmetry": "B2 (∥ b)", "relative_intensity": 100, "raman_active": true, "kinetic_energy": "Si 70%, Cr 26%", "motion": "stretches Cr–Si"}, {"frequency_cm-1": 382, "symmetry": "B1 (∥ c)", "relative_intensity": 65, "raman_active": true, "kinetic_energy": "Si 88%", "motion": "stretches Cr–Si and Si–Si"}, {"frequency_cm-1": 408, "symmetry": "A", "relative_intensity": null, "raman_active": true, "kinetic_energy": "Si 98%", "motion": "stretches Cr–Si and Si–Si"}, {"frequency_cm-1": 418, "symmetry": "B1 (∥ c)", "relative_intensity": 11, "raman_active": true, "kinetic_energy": "Si 95%", "motion": "stretches Si–Si and Cr–Si"}, {"frequency_cm-1": 426, "symmetry": "B3 (∥ a)", "relative_intensity": 7, "raman_active": true, "kinetic_energy": "Si 95%", "motion": "stretches Si–Si"}, {"frequency_cm-1": 428, "symmetry": "A", "relative_intensity": null, "raman_active": true, "kinetic_energy": "Si 100%", "motion": "stretches Si–Si"}, {"frequency_cm-1": 453, "symmetry": "B1 (∥ c)", "relative_intensity": 11, "raman_active": true, "kinetic_energy": "Si 95%", "motion": "stretches Si–Si"}, {"frequency_cm-1": 481, "symmetry": "A", "relative_intensity": null, "raman_active": true, "kinetic_energy": "Si 97%", "motion": "stretches Si–Si"}]}, "ground_state": {"method": "r²SCAN", "program": "dft", "energy_above_hull_meV_per_atom": 48, "magnetic_order": "none"}, "notes_on_the_results": {"notes": ["The second strongest line, at 352 cm⁻¹, is 98% as strong as the strongest, so a small error could make them change places.", "The Born charges, as means over directions and each element's atoms, are −8.12 for Mo, −7.45 for Cr and 3.84 for Si. A line's dipole needn't follow from the mean Born charges, since their principal values run from 2.88 to 4.83 for Si."]}, "run_times": {"this_property": ["r²SCAN DFPT Γ-point phonons, permittivity and Born charges with their ground state (9 atoms, 360 k-points, further k-points of its own for the field's response): 86 s on 16 vCPUs (Intel Xeon)."]}}